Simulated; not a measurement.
{"formula": "BaAgPdF6", "space_group": "P1", "property": "infrared spectrum", "method": {"name": "r²SCAN, from the harmonic vibrations at Γ and the Born charges, with those charges from Berry phases, and with the electronic permittivity in HSE06", "program": "dft", "known_error": "In our tests of r²SCAN on 200 measured infrared and Raman lines of 41 crystals, half of the frequencies were within 1.6% and nine in ten within 7%, soft ones worst, but no intensity was compared with a measurement; none of those tests was on a magnet."}, "notes": ["In our tests HSE06's electronic permittivity was 5% below the measured one in MnO, and 7 to 25% below PBEsol+U's in four oxides.", "By symmetry, the optical modes are 24A, seen in both Raman and infrared spectra.", "Only a few kinds of bond are examined in naming a mode's motion, so it may also stretch others.", "The lines are at their harmonic, transverse frequencies. Stability away from Γ wasn't calculated. Intensities are areas, averaged over directions and for a mole of the formula as it's written. A relative one has the largest as 100. Only the main shares of the kinetic energy are given.", "The remaining notes are on the crystal's structure and ground state.", "r²SCAN can choose the wrong magnetic order, or give one to a crystal that really has none."], "caution": "Some of these results are doubtful; see the notes after them.", "values": {"infrared_active_lines": 24, "strongest_line_cm-1": 511, "its_intensity_km_per_mol": 421, "total_intensity_km_per_mol": 1892, "highest_polar_longitudinal_frequency_cm-1": 573, "lines": [{"frequency_cm-1": 35, "symmetry": "A", "relative_intensity": 6, "raman_active": true, "kinetic_energy": "Ag 76%"}, {"frequency_cm-1": 72, "symmetry": "A", "relative_intensity": 6, "raman_active": true, "kinetic_energy": "Ag 76%"}, {"frequency_cm-1": 84, "symmetry": "A", "relative_intensity": 5, "raman_active": true, "kinetic_energy": "Ag 65%, F 19%"}, {"frequency_cm-1": 101, "symmetry": "A", "relative_intensity": 0, "raman_active": true, "kinetic_energy": "F 83%", "motion": "turns PdF₆ groups"}, {"frequency_cm-1": 106, "symmetry": "A", "relative_intensity": 10, "raman_active": true, "kinetic_energy": "F 49%, Ba 34%"}, {"frequency_cm-1": 119, "symmetry": "A", "relative_intensity": 8, "raman_active": true, "kinetic_energy": "F 68%, Ba 26%"}, {"frequency_cm-1": 123, "symmetry": "A", "relative_intensity": 20, "raman_active": true, "kinetic_energy": "Ba 43%, F 39%, Pd 18%"}, {"frequency_cm-1": 128, "symmetry": "A", "relative_intensity": 18, "raman_active": true, "kinetic_energy": "F 51%, Ba 34%"}, {"frequency_cm-1": 134, "symmetry": "A", "relative_intensity": 18, "raman_active": true, "kinetic_energy": "F 51%, Ba 35%"}, {"frequency_cm-1": 189, "symmetry": "A", "relative_intensity": 14, "raman_active": true, "kinetic_energy": "F 88%", "motion": "bends PdF₆ groups"}, {"frequency_cm-1": 203, "symmetry": "A", "relative_intensity": 6, "raman_active": true, "kinetic_energy": "F 95%", "motion": "bends PdF₆ groups"}, {"frequency_cm-1": 221, "symmetry": "A", "relative_intensity": 8, "raman_active": true, "kinetic_energy": "F 93%", "motion": "bends PdF₆ groups"}, {"frequency_cm-1": 231, "symmetry": "A", "relative_intensity": 10, "raman_active": true, "kinetic_energy": "F 96%", "motion": "bends PdF₆ groups"}, {"frequency_cm-1": 237, "symmetry": "A", "relative_intensity": 2, "raman_active": true, "kinetic_energy": "F 91%", "motion": "bends PdF₆ groups"}, {"frequency_cm-1": 251, "symmetry": "A", "relative_intensity": 16, "raman_active": true, "kinetic_energy": "F 93%", "motion": "bends PdF₆ groups"}, {"frequency_cm-1": 253, "symmetry": "A", "relative_intensity": 3, "raman_active": true, "kinetic_energy": "F 98%", "motion": "bends PdF₆ groups"}, {"frequency_cm-1": 270, "symmetry": "A", "relative_intensity": 15, "raman_active": true, "kinetic_energy": "F 87%", "motion": "bends PdF₆ groups"}, {"frequency_cm-1": 271, "symmetry": "A", "relative_intensity": 11, "raman_active": true, "kinetic_energy": "F 88%", "motion": "bends PdF₆ groups"}, {"frequency_cm-1": 315, "symmetry": "A", "relative_intensity": 32, "raman_active": true, "kinetic_energy": "F 85%, Pd 15%", "motion": "stretches Pd–F antisymmetrically"}, {"frequency_cm-1": 335, "symmetry": "A", "relative_intensity": 51, "raman_active": true, "kinetic_energy": "F 92%", "motion": "stretches Pd–F antisymmetrically"}, {"frequency_cm-1": 348, "symmetry": "A", "relative_intensity": 1, "raman_active": true, "kinetic_energy": "F 99%", "motion": "stretches Pd–F antisymmetrically"}, {"frequency_cm-1": 503, "symmetry": "A", "relative_intensity": 2, "raman_active": true, "kinetic_energy": "F 100%", "motion": "stretches Pd–F"}, {"frequency_cm-1": 511, "symmetry": "A", "relative_intensity": 100, "raman_active": true, "kinetic_energy": "F 70%, Pd 30%", "motion": "stretches Pd–F antisymmetrically"}, {"frequency_cm-1": 522, "symmetry": "A", "relative_intensity": 88, "raman_active": true, "kinetic_energy": "F 73%, Pd 27%", "motion": "stretches Pd–F antisymmetrically"}]}, "structure": {"cell": {"a": 4.39, "b": 5.641, "c": 5.853, "alpha": 62.23, "beta": 89.82, "gamma": 90.1}, "sites": [["Ag", "1a", 0, 0, 0], ["Ba", "1a", 0.4363, 0.3428, 0.3136], ["Pd", "1a", 0.7182, 0.6737, 0.6563], ["F", "1a", 0.4748, 0.8888, 0.2895], ["F", "1a", 0.4758, 0.7973, 0.8618], ["F", "1a", 0.4789, 0.3432, 0.7719], ["F", "1a", 0.9472, 0.0093, 0.5568], ["F", "1a", 0.9498, 0.5609, 0.4343], ["F", "1a", 0.9467, 0.4179, 0.0245]], "relaxed_in": "r²SCAN", "starting_structure": "a calculated one from the Alexandria database"}, "ground_state": {"method": "r²SCAN", "program": "dft", "energy_above_hull_meV_per_atom": 20, "magnetic_order": "antiferromagnetic"}, "notes_on_the_results": {"notes": ["The second strongest line, at 522 cm⁻¹, is 88% as strong as the strongest, so a small error could make them change places.", "The Born charges, as means over directions and each element's atoms, are 1.38 for Ag, 2.85 for Ba, 2.68 for Pd and −1.15 for F. A line's dipole needn't follow from the mean Born charges, since their principal values run from −2.08 to −0.57 for F.", "The remaining notes are on the crystal's structure and ground state.", "Without a U, the gap in r²SCAN of a compound with moments on an open d shell can be several times too narrow."]}, "run_times": {"this_property": ["r²SCAN finite-difference Γ-point phonons with their ground state, 2 runs (18 atoms, spin-polarised): 18 min (80 k-points) and 47 min (360 k-points) on 16 vCPUs.", "r²SCAN single point with Berry-phase polarisation, 55 runs (18 atoms, 252 k-points, spin-polarised): 18 s to 2.2 min each on 16 vCPUs, summing to 63 min.", "HSE06 single point (18 atoms, 32 k-points, spin-polarised): 82 s on 16 vCPUs (Intel Xeon).", "HSE06 DFPT permittivity and Born charges with their ground state (18 atoms, 32 k-points, further k-points of its own for the field's response, spin-polarised): 6.2 min on 32 vCPUs (AMD EPYC).", "Together these used 38 vCPU-hours."]}}